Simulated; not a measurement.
{"formula": "Sc2NiSe", "space_group": "Cmcm", "property": "orbital make-up of the electronic states", "method": {"name": "r²SCAN, with Löwdin's projections of the states", "program": "our DFT code", "known_error": "In our tests on 61 crystals, our DFT code and VASP agreed within 0.05 eV on a centre and 1 point on a share nine times in ten, but another choice of orbitals often changes a share by 10 to 60% of itself, and typically moves a centre by 0.1 eV, or by 0.3 for an early metal's d and 0.7 for a metal's p."}, "notes": ["Our DFT code projects the states on free atoms' orbitals, made orthogonal by Löwdin's method, and our own script averages over energy, so counts and shares are approximate.", "A shell's centre is the mean energy of the middle 80% of its filled states, over all its element's atoms, and its marks are the means around their 10% and 90% points. Its count includes its share of the bonds, so a formally empty shell has one too.", "Energies are from the Fermi level, and states are counted down to −12 eV, or −17 for Sc 3d and Se 4p. A shell may have gaps between its marks, so its centre is a mean and needn't be a level. Weight in a distant band can pull a mark far out, and the centre too.", "Densities of states are of both spins, and are converged to about 5%, except beside narrow peaks and in dips. Those at the Fermi level are averaged over about 0.1 eV, so beside a steep edge they take in its tail.", "The rest of the states lies in shells that aren't named, such as most elements' outer s, or in no orbital, as between the atoms. Most metals' empty p shells aren't projected on, so their neighbours' counts and shares take in part of that weight.", "The d shell of Sc is wide enough to take in part of the neighbours' states, so its weight in the filled states and at the Fermi level can be too high.", "These states are calculated without spin–orbit coupling, which would split Se 4p."], "values": {"filled_shells": {"Sc 3d": {"electrons_per_atom": 1.9, "centre_eV": -2.32, "lower_mark_eV": -5.7, "upper_mark_eV": -0.2}, "Ni 3d": {"electrons_per_atom": 8.9, "centre_eV": -2.09, "lower_mark_eV": -2.9, "upper_mark_eV": -1.3}, "Se 4p": {"electrons_per_atom": 4.8, "centre_eV": -4.6, "lower_mark_eV": -6.1, "upper_mark_eV": -3.0}}, "states_at_the_fermi_level_per_eV_per_atom": 0.74, "mean_states_per_eV_per_atom_in_ranges_from_the_fermi_level": {"−1.5 to 0 eV": 0.67, "−0.3 to 0 eV": 0.67, "0 to 0.3 eV": 0.72, "0 to 1.5 eV": 0.93}, "shares_at_the_fermi_level_percent": {"Sc 3d": 67, "Ni 3d": 14, "Se 4p": 3, "the rest": 16}, "states_at_the_fermi_level_per_eV_per_atom_of_its_element": {"Sc 3d": 1.0, "Ni 3d": 0.42, "Se 4p": 0.082}}, "structure": {"cell": {"a": 3.668, "b": 20.467, "c": 3.956}, "sites": [["Sc", "4c", 0, 0.059, 0.25], ["Sc", "4c", 0, 0.3348, 0.25], ["Ni", "4c", 0, 0.4629, 0.25], ["Se", "4c", 0, 0.1923, 0.25]], "relaxed_in": "r²SCAN", "starting_structure": "a calculated one from the Alexandria database"}, "ground_state": {"method": "r²SCAN", "program": "our DFT code", "energy_above_hull_meV_per_atom": 40, "magnetic_order": "none"}, "notes_on_the_results": {"notes": ["Within 1.5 eV of the Fermi level the density of states, per eV and atom and averaged over about 0.1 eV, is highest (2.42) at the lower end of that range. Within 1.5 eV of the Fermi level it is lowest (0.14) at −1.00 eV."]}, "run_times": {"this_property": ["Our DFT code, r²SCAN single point with density of states (8 atoms, 900 k-points, 5,508-point k-mesh for the density of states): 43 s on 16 vCPUs (AMD EPYC)."]}}